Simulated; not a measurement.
{"material": "amorphous Sc₀.₈Al₀.₂O₁.₅ on Si", "family": "amorphous insulators on silicon, germanium and other cubic channels", "design": {"channel": "Si", "host": "Sc", "guest": "Al", "share": 0.2, "nitrogen": 0}, "what": "one cell of amorphous Sc₀.₈Al₀.₂O₁.₅", "formula": "Al9Sc35O66", "method": "Quenched from the melt with the learned potential PET-MAD, which also gave the vibrations, and relaxed with its cell in r²SCAN (our DFT code). The gap with vibrations is from one snapshot, so its difference from the gap at rest is noisy. A gap is at Γ. It passes over one filled level for every 20 anions, and up to as many empty ones that are spread over fewer than ten atoms. The number of empty levels that are passed over is 1 in r²SCAN, 0 in HSE06, and in dielectric-dependent PBE0 0 at rest and 0 in the snapshot. So those four gaps may not all end on the same level. With no empty level passed over in each, and the same filled ones, the gaps would be 4.41, 5.67, 6.51 and 6.26 eV. Our DFT code is version 0.2.0, and VASP is version 6.6.1, in our patched build r10. PET-MAD gives forces in two ways, as the gradient of its energy and by a quicker direct prediction, which needn't agree with it. This cell was quenched with the gradient, and the glasses in the method's own check against measurements with the direct forces. The optical permittivity is from r²SCAN in VASP.", "check_against_measurements": {"summary": "This method failed its check, against internal photoemission from one group on 12 channels and photoemission from seven groups on silicon. Between channels, a change in the insulator's conduction edge over the channel's valence edge was 0.68 eV off (root mean square), where 0.5 was allowed and predicting no change gives 0.70. A change of insulator was 0.69 eV off for electrons, against 0.64, and 0.87 for holes, against 0.92. Without silica, both were about twice as far off as predicting no change. Against internal photoemission, the conduction edges of insulators other than silica lay 0.5 eV too low on silicon, on average, and 0.5 eV too high on germanium. Barriers for holes were 0.7 eV too high on average, and Al₂O₃'s and HfO₂'s on silicon 0.9 to 2.3 eV too high. Nine of the alloy channels weren't compared, SiGe among them. The channel's gap, which the barrier for electrons subtracts, is unchecked, as are the density, the permittivity and the bonds.", "properties": {}}, "caveats": ["By our own rule, a cell is partly crystallised if its cations' strongest Bragg peak is over half a perfect crystal's. Glassy ones have 0.15 to 0.4 of it, and some lie between.", "The hybrid's gaps of these glasses can miss those of real films by about 2 eV either way. Silica's is 9.9 eV against a measured 8.9 (Afanas'ev and Stesmans, 2000)."], "quench_ps": 13.8, "partly_crystallised": false, "density_g_cm3": 3.604, "optical_permittivity_zz": 3.892, "gap_ev": {"r2scan": 4.531, "hse06": 5.674, "dielectric_dependent_pbe0": 6.507, "dielectric_dependent_pbe0_with_vibrations": 6.257}, "cations": {"Al": {"anions_around": 4.778, "median_bond_angstrom": 1.826}, "Sc": {"anions_around": 5.943, "median_bond_angstrom": 2.114}}, "largest_force_left_ev_angstrom": 0.017, "structure_from_learned_potential": {"lattice_angstrom": [[10.976, 0.0, 0.0], [0.0, 10.976, 0.0], [0.0, 0.0, 10.976]], "sites_fractional": [["Al", 0.4939, 0.1972, 0.9497], ["O", 0.7196, 0.4498, 0.6789], ["O", 0.3833, 0.9396, 0.6988], ["Sc", 0.0773, 0.4368, 0.1437], ["O", 0.0657, 0.2459, 0.8812], ["Sc", 0.2769, 0.5741, 0.601], ["O", 0.0282, 0.171, 0.6357], ["O", 0.4616, 0.0314, 0.904], ["Sc", 0.7385, 0.0528, 0.5069], ["O", 0.8797, 0.0996, 0.3905], ["O", 0.3097, 0.8288, 0.9672], ["O", 0.4954, 0.219, 0.5662], ["O", 0.049, 0.8663, 0.0217], ["Sc", 0.8719, 0.6053, 0.6726], ["O", 0.6345, 0.1216, 0.0288], ["Sc", 0.5357, 0.8947, 0.3358], ["Sc", 0.5309, 0.2779, 0.3814], ["Sc", 0.2632, 0.592, 0.285], ["Sc", 0.4123, 0.4093, 0.1056], ["O", 0.577, 0.7551, 0.0412], ["Sc", 0.7672, 0.4161, 0.2104], ["O", 0.5882, 0.9311, 0.5392], ["O", 0.0704, 0.9189, 0.29], ["Sc", 0.7294, 0.1051, 0.8535], ["O", 0.4232, 0.7202, 0.2971], ["Sc", 0.3508, 0.083, 0.2209], ["O", 0.851, 0.7324, 0.0487], ["Sc", 0.7259, 0.7425, 0.1889], ["O", 0.6465, 0.7533, 0.3686], ["Sc", 0.9264, 0.2308, 0.0116], ["O", 0.6448, 0.2876, 0.2364], ["O", 0.3895, 0.2066, 0.0888], ["Sc", 0.3928, 0.752, 0.1151], ["Sc", 0.3495, 0.3136, 0.6862], ["Sc", 0.5697, 0.5816, 0.6552], ["O", 0.2917, 0.6578, 0.7654], ["Al", 0.9979, 0.8499, 0.602], ["Al", 0.6759, 0.7175, 0.9119], ["O", 0.498, 0.4183, 0.7128], ["O", 0.8211, 0.7245, 0.8076], ["O", 0.8512, 0.5929, 0.4617], ["O", 0.4423, 0.9366, 0.1678], ["Al", 0.3375, 0.0631, 0.7982], ["O", 0.5985, 0.4369, 0.4612], ["O", 0.8982, 0.4185, 0.0789], ["Sc", 0.9, 0.8672, 0.9129], ["Al", 0.146, 0.0943, 0.5498], ["O", 0.3509, 0.2209, 0.8503], ["O", 0.0751, 0.2453, 0.1348], ["O", 0.709, 0.5584, 0.9338], ["Al", 0.6131, 0.3, 0.6467], ["Al", 0.2378, 0.312, 0.3987], ["O", 0.5991, 0.2226, 0.7922], ["Sc", 0.393, 0.796, 0.8072], ["O", 0.7464, 0.2464, 0.5471], ["O", 0.8016, 0.2785, 0.891], ["Sc", 0.0205, 0.0886, 0.2498], ["O", 0.1238, 0.1872, 0.4152], ["O", 0.5352, 0.3567, 0.9855], ["O", 0.0795, 0.5796, 0.0084], ["O", 0.8782, 0.3721, 0.3508], ["Sc", 0.899, 0.5688, 0.9611], ["Sc", 0.6664, 0.3957, 0.869], ["O", 0.4162, 0.4705, 0.2802], ["O", 0.9768, 0.4161, 0.5661], ["O", 0.8699, 0.7685, 0.2972], ["Sc", 0.0172, 0.7661, 0.181], ["O", 0.0451, 0.5942, 0.2514], ["Sc", 0.5373, 0.5906, 0.3623], ["Sc", 0.7061, 0.1112, 0.2081], ["O", 0.2762, 0.131, 0.6382], ["O", 0.0158, 0.6898, 0.5953], ["O", 0.7041, 0.8995, 0.8936], ["O", 0.4396, 0.6188, 0.5396], ["O", 0.9035, 0.0591, 0.9142], ["Sc", 0.0358, 0.076, 0.7959], ["O", 0.9528, 0.5027, 0.8015], ["Sc", 0.5723, 0.9458, 0.0291], ["Al", 0.7917, 0.7447, 0.4433], ["O", 0.2751, 0.392, 0.5325], ["Sc", 0.6962, 0.8532, 0.6867], ["O", 0.1995, 0.655, 0.4456], ["Sc", 0.0459, 0.3658, 0.7355], ["O", 0.2135, 0.4341, 0.7558], ["O", 0.8741, 0.121, 0.1495], ["O", 0.6741, 0.9273, 0.1952], ["O", 0.359, 0.2254, 0.3423], ["Sc", 0.7736, 0.4323, 0.4964], ["O", 0.9952, 0.9025, 0.7532], ["O", 0.6743, 0.5644, 0.23], ["Sc", 0.0265, 0.5539, 0.4295], ["O", 0.1189, 0.9368, 0.5342], ["O", 0.7073, 0.6904, 0.5938], ["O", 0.5908, 0.0886, 0.3661], ["O", 0.5646, 0.7257, 0.7854], ["Sc", 0.4379, 0.0382, 0.5481], ["O", 0.3533, 0.9668, 0.3976], ["O", 0.2356, 0.3942, 0.0364], ["Al", 0.1922, 0.93, 0.0084], ["O", 0.7493, 0.0325, 0.6884], ["O", 0.8456, 0.8712, 0.5374], ["Sc", 0.2314, 0.5484, 0.9181], ["O", 0.1983, 0.034, 0.88], ["O", 0.2166, 0.7573, 0.2063], ["O", 0.2032, 0.0473, 0.1216], ["Sc", 0.2096, 0.8471, 0.3783], ["O", 0.166, 0.4241, 0.3136], ["Sc", 0.2136, 0.2127, 0.0046], ["Sc", 0.941, 0.2455, 0.4762], ["O", 0.3619, 0.5835, 0.051]]}, "structure_after_r2scan": {"lattice_angstrom": [[11.128, 0.092, 0.143], [0.092, 10.96, 0.18], [0.143, 0.18, 10.857]], "sites_fractional": [["Al", 0.4886, 0.2005, 0.9427], ["O", 0.7124, 0.4586, 0.6853], ["O", 0.3861, 0.9444, 0.6942], ["Sc", 0.0853, 0.432, 0.1355], ["O", 0.0652, 0.2418, 0.8755], ["Sc", 0.2844, 0.5716, 0.597], ["O", 0.0304, 0.1737, 0.6352], ["O", 0.4621, 0.0325, 0.9012], ["Sc", 0.7367, 0.0639, 0.5084], ["O", 0.8867, 0.1031, 0.3975], ["O", 0.3112, 0.8241, 0.9672], ["O", 0.4988, 0.2227, 0.5669], ["O", 0.0487, 0.8689, 0.0229], ["Sc", 0.8601, 0.6063, 0.6784], ["O", 0.626, 0.1224, 0.0264], ["Sc", 0.5422, 0.9004, 0.3375], ["Sc", 0.529, 0.2887, 0.3735], ["Sc", 0.2616, 0.5896, 0.2774], ["Sc", 0.3933, 0.3966, 0.1134], ["O", 0.5792, 0.7502, 0.0506], ["Sc", 0.7731, 0.4151, 0.2034], ["O", 0.5873, 0.9389, 0.5423], ["O", 0.0638, 0.9124, 0.295], ["Sc", 0.729, 0.1135, 0.8544], ["O", 0.4176, 0.6987, 0.2936], ["Sc", 0.3475, 0.0743, 0.2221], ["O", 0.8615, 0.73, 0.0596], ["Sc", 0.7326, 0.7407, 0.196], ["O", 0.6436, 0.7537, 0.3731], ["Sc", 0.9289, 0.2308, 0.0097], ["O", 0.655, 0.2873, 0.2351], ["O", 0.382, 0.2016, 0.087], ["Sc", 0.3976, 0.7475, 0.1169], ["Sc", 0.3472, 0.314, 0.6753], ["Sc", 0.5646, 0.5894, 0.6605], ["O", 0.3007, 0.656, 0.762], ["Al", 0.9885, 0.8592, 0.5997], ["Al", 0.6732, 0.7133, 0.9174], ["O", 0.4834, 0.4261, 0.704], ["O", 0.8212, 0.7184, 0.8208], ["O", 0.8422, 0.5966, 0.4771], ["O", 0.4437, 0.9304, 0.1695], ["Al", 0.3399, 0.0634, 0.7951], ["O", 0.5986, 0.4301, 0.4782], ["O", 0.9084, 0.418, 0.0756], ["Sc", 0.8976, 0.8676, 0.9173], ["Al", 0.147, 0.0981, 0.546], ["O", 0.3495, 0.22, 0.8419], ["O", 0.0748, 0.2398, 0.1307], ["O", 0.7106, 0.5551, 0.9518], ["Al", 0.6068, 0.3163, 0.6408], ["Al", 0.2465, 0.3064, 0.3865], ["O", 0.5996, 0.2353, 0.7929], ["Sc", 0.3901, 0.7981, 0.8032], ["O", 0.7527, 0.2529, 0.5526], ["O", 0.7939, 0.2814, 0.9049], ["Sc", 0.0172, 0.0853, 0.2526], ["O", 0.1258, 0.1925, 0.4081], ["O", 0.518, 0.3602, 0.9833], ["O", 0.0804, 0.5819, 0.0034], ["O", 0.8776, 0.374, 0.3472], ["Sc", 0.9018, 0.5715, 0.9594], ["Sc", 0.6624, 0.3988, 0.8767], ["O", 0.4493, 0.4438, 0.2849], ["O", 0.9834, 0.4216, 0.5578], ["O", 0.8737, 0.7595, 0.3076], ["Sc", 0.0209, 0.7622, 0.1843], ["O", 0.0631, 0.5815, 0.2606], ["Sc", 0.5384, 0.5829, 0.3647], ["Sc", 0.7025, 0.1119, 0.1997], ["O", 0.2752, 0.1339, 0.6301], ["O", 0.0038, 0.6987, 0.5937], ["O", 0.7035, 0.8971, 0.8967], ["O", 0.4448, 0.6247, 0.536], ["O", 0.9002, 0.0609, 0.9124], ["Sc", 0.0387, 0.0728, 0.7964], ["O", 0.9483, 0.4972, 0.7993], ["Sc", 0.5712, 0.9447, 0.028], ["Al", 0.784, 0.75, 0.4528], ["O", 0.2748, 0.3949, 0.5144], ["Sc", 0.6859, 0.8646, 0.6902], ["O", 0.199, 0.6553, 0.4485], ["Sc", 0.0493, 0.3681, 0.7292], ["O", 0.2119, 0.4393, 0.7424], ["O", 0.8731, 0.1195, 0.1508], ["O", 0.6749, 0.9259, 0.1931], ["O", 0.366, 0.2048, 0.3551], ["Sc", 0.7738, 0.4335, 0.4907], ["O", 0.989, 0.9029, 0.7538], ["O", 0.6899, 0.5631, 0.2483], ["Sc", 0.0188, 0.5778, 0.4441], ["O", 0.1155, 0.942, 0.5345], ["O", 0.7019, 0.7025, 0.604], ["O", 0.5914, 0.0877, 0.3627], ["O", 0.5611, 0.7267, 0.7958], ["Sc", 0.4356, 0.0493, 0.5356], ["O", 0.354, 0.9572, 0.3963], ["O", 0.2312, 0.3874, 0.0106], ["Al", 0.1932, 0.9243, 0.0127], ["O", 0.7446, 0.0382, 0.6905], ["O", 0.8381, 0.8796, 0.5379], ["Sc", 0.2322, 0.5483, 0.9144], ["O", 0.201, 0.0307, 0.8794], ["O", 0.216, 0.7626, 0.2067], ["O", 0.2041, 0.0395, 0.1242], ["Sc", 0.2081, 0.844, 0.3804], ["O", 0.2202, 0.4038, 0.2602], ["Sc", 0.2114, 0.2053, 0.9985], ["Sc", 0.9433, 0.2494, 0.4763], ["O", 0.3395, 0.5771, 0.0775]]}, "run_times": ["r²SCAN and HSE06 on the channel's crystal in our DFT code (8 atoms): 26 s on 16 vCPUs (Intel Xeon).", "melt and quench of the insulator on the channel with PET-MAD, 10 runs (229 atoms): 603 to 1,257 s each on 16 vCPUs (AMD EPYC, Intel Xeon).", "r²SCAN relaxation of the stack in our DFT code, 10 runs (229 atoms): 97 to 356 s each on 16 vCPUs (AMD EPYC, Intel Xeon).", "melt, quench and vibrations of the glass with PET-MAD, on its energy's gradient, 6 runs (110 atoms): 2,398 to 2,670 s each on 4 vCPUs (Intel Xeon).", "r²SCAN relaxation of the glass in our DFT code, 6 runs (110 atoms): 68 to 309 s each on 16 vCPUs (AMD EPYC, Intel Xeon).", "levels of the glass in our DFT code, once with HSE06 and twice with dielectric-dependent PBE0, 6 runs (110 atoms): 219 to 771 s each on 16 vCPUs (AMD EPYC, Intel Xeon)."]}